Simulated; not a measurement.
{"formula": "LiTlI4", "space_group": "I-4", "property": "Bader charges", "method": {"name": "r²SCAN+rVV10, with Bader's analysis of the density", "program": "our DFT code", "known_error": "In our tests on over 100 crystals, our DFT code's and VASP's mean charges of an element differed by 0.01 e in the median, and by about 0.3 e at most, in perchlorates, where our DFT code's match a calculation with all the electrons."}, "notes": ["A Bader charge is not an oxidation state: in a salt it's usually smaller, and in an alloy it also counts how the atoms share the space.", "Our own script averages the atoms' charges, and gives any maximum of the density on a bond between two like atoms of a non-metal or metalloid to those atoms.", "The values leave out spin–orbit coupling.", "The remaining notes are on the crystal's structure and ground state.", "The gap of a halide in r²SCAN+rVV10 is typically 25 to 35% too narrow, by our tests.", "With spin–orbit coupling a gap in r²SCAN+rVV10 is usually too narrow, so it needn't be nearer the real one than the gap without."], "structure": {"cell": {"a": 6.266, "c": 12.185}, "sites": [["Li", "2a", 0, 0, 0], ["Tl", "2c", 0, 0.5, 0.25], ["I", "8g", 0.2498, 0.2273, 0.381]], "relaxed_in": "r²SCAN+rVV10", "starting_structure": "a calculated one from the Alexandria database"}, "values": {"mean_charges_e": {"Li": 0.89, "Tl": 0.78, "I": -0.42}, "mean_basin_volumes_Å3": {"Li": 4.0, "Tl": 27.2, "I": 51.9}}, "ground_state": {"method": "r²SCAN+rVV10", "program": "our DFT code", "energy_above_hull_meV_per_atom": 49, "magnetic_order": "none"}, "run_times": {"this_property": ["Our DFT code, r²SCAN+rVV10 single point with Bader charges (6 atoms, 144 k-points): 54 s on 4 vCPUs (Intel Xeon)."]}}